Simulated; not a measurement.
{"material": "amorphous Al₈₅W₁₅ oxide", "family": "optical oxide films and glasses", "design": {"base": "Al", "second": "W", "second_percent": 15, "third": null, "third_percent": 0, "fourth": null, "fourth_percent": 0}, "nominal_atomic_percent": {"Al": 31.19, "O": 63.3, "W": 5.5}, "method": "The learned potential PET-MAD-S 1.6 cooled 6 melts of about 103 atoms (starting temperature 3000 to 3600 K) at 66 to 79 K/ps, with its pressure corrected to DFT's, to 45% of their starting temperature, and then to 300 K in a few ps. r²SCAN+rVV10 then relaxed each glass's atoms and volume at 0 K. Springs kept the hot anions from pairing. So fast a quench leaves more disorder than a real glass has, and the composition may really crystallise or unmix. VASP then calculated the cells in r²SCAN+rVV10 at one k-point, without spin. A cell counts as relaxed if no force is over 0.15 eV/Å. A learned potential proposes how the ions follow a strain or a field, and directions in which it slides are pinned. That can leave one cell's modulus a fifth too high. The moduli are Voigt's averages, an upper bound. Neighbours are counted within 1.32 times the cation's usual distance to its three nearest anions, and their means are over the cations. The mean bond length averages each kind of bond's median. The formation energy is from the elements' crystals and molecules, whose runs had their own cutoff and k-meshes, with no correction. The electrons' responses are plain r²SCAN's. The spectrum is of independent electrons on a finer mesh, with the empty bands raised by HSE06's shift. Tauc's line is fitted where α is 30,000 to 200,000 per cm, and no gap is given where it ends well below the cells' lowest transitions. The index is at 633 nm, from ε∞ in a finite field, with that spectrum's dispersion.", "check_against_measurements": {"summary": "Against measurements on dense films and bulk glasses of oxides and oxynitrides, this method's mean error, and its root-mean-square error in a change, were: density 1% low and 5% (45 cases); Young's modulus 18% low and 21% (29 cases); index 1% high and 3% (34 cases); dielectric constant κ 3% low and 37% (76 cases); Tauc gap 13% low and 23% (31 cases, and 1 with no value). Over amorphous materials of all sorts, they were 1% high and 2% for 50 bond lengths, and 1% high and 13% for 53 coordination numbers. No formation energy or thermal conductivity was compared.", "properties": {"density": {"bar": "met", "least_change_taken_as_resolved": "12%"}, "Young's modulus": {"bar": "missed, with an error in a change of 21% (23% among films), against a bar of 11% and 64% for predicting no change", "least_change_taken_as_resolved": "26%"}, "refractive index": {"bar": "missed, with an error in a change of 4.1% among films, against a bar of 3.5% and 19% for predicting no change", "least_change_taken_as_resolved": "7%"}, "dielectric constant κ": {"bar": "missed, with an error in a change of 37% (45% among films), against a bar of 15% and 90% for predicting no change", "least_change_taken_as_resolved": "57%"}, "Tauc gap": {"bar": "missed, with an error in a change of 23%, against a bar of 9% and 39% for predicting no change", "least_change_taken_as_resolved": "26%"}, "mean bond length": {"bar": "missed, with an error in a change of 2.7% among films, against a bar of 2% and 22% for predicting no change", "least_change_taken_as_resolved": "4%"}, "mean coordination number": {"bar": "missed, with an error in a change of 13% (15% among films), against a bar of 10% and 69% for predicting no change", "least_change_taken_as_resolved": "17%"}}}, "density_g_per_cm3": {"mean": 4.073, "standard_error": 0.051, "cells": 6}, "youngs_modulus_gpa": {"mean": 126.05, "standard_error": 7.79, "cells": 6}, "refractive_index": {"mean": 1.754, "standard_error": 0.015, "cells": 4}, "static_dielectric_constant": {"mean": 8.571, "standard_error": 0.455, "cells": 4}, "tauc_gap_ev": {"mean": 4.269, "standard_error": 0.265, "cells": 4}, "mean_coordination": {"mean": 4.668, "standard_error": 0.052, "cells": 6}, "mean_bond_length_angstrom": {"mean": 1.811, "standard_error": 0.005, "cells": 6}, "formation_energy_ev_per_atom": {"mean": -2.998, "standard_error": 0.011, "cells": 6}, "reuss_lower_bound_on_youngs_modulus_gpa": 116.85, "neighbours": {"Al": {"O": {"number": 4.573, "median_distance_angstrom": 1.807}}, "O": {"Al": {"number": 2.251, "median_distance_angstrom": 1.807}, "W": {"number": 0.454, "median_distance_angstrom": 1.83}}, "W": {"O": {"number": 5.206, "median_distance_angstrom": 1.83}}}, "spectrum": {"note": "Near and below the gap it includes the defect states that so fast a quench leaves.", "photon_energy_ev": [3.3, 3.8, 4.3, 4.8, 5.3, 5.8, 6.3, 6.8, 7.3], "epsilon_2": [0.003, 0.007, 0.04, 0.263, 0.602, 1.262, 1.979, 1.994, 1.769]}, "notes_on_the_results": {"remarks": ["HSE06's highest filled and lowest empty levels at Γ, which may be a defect's, lie 3.88, 3.42, 4.23, 4.05 eV apart in the cells. It puts the six levels on each side of the gap 1.13 eV further apart, on average, than r²SCAN does.", "Tauc's line is fitted to the cells' mean r²SCAN spectrum of independent electrons, raised by that much, where α is 30,000 to 200,000 cm⁻¹. α first reaches 10,000 cm⁻¹ at 4.50 eV and 100,000 cm⁻¹ at 5.45 eV.", "The cells' own indices are 1.786, 1.745, 1.717, 1.768, and those cells' mean density is 4.042 g/cm³."]}, "run_times": ["melt and quench on the learned potential PET-MAD-S 1.6 (with VASP's single points, to correct its pressure), 6 runs (100 to 104 atoms): 6,875 to 7,283 s each on 4 vCPUs (AMD EPYC).", "r²SCAN+rVV10 relaxation in VASP, 6 runs (100 to 104 atoms): 207 to 759 s each on 16 vCPUs (AMD EPYC, Intel Xeon).", "r²SCAN response to a field in VASP, 4 runs (100 to 104 atoms): 870 to 2,086 s each on 16 vCPUs (AMD EPYC, Intel Xeon).", "r²SCAN+rVV10 force constants in VASP, 4 runs (100 to 104 atoms): 592 to 766 s each on 16 vCPUs (AMD EPYC).", "r²SCAN+rVV10 elastic constants in VASP, 6 runs (100 to 104 atoms): 664 to 1,507 s each on 16 vCPUs (AMD EPYC, Intel Xeon).", "HSE06 levels in VASP, 4 runs (100 to 104 atoms): 101 to 152 s each on 16 vCPUs (AMD EPYC, Intel Xeon).", "r²SCAN optical spectrum in VASP, 4 runs (100 to 104 atoms): 447 to 815 s each on 16 vCPUs (AMD EPYC)."]}